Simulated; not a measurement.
{"formula": "ZnV2O6", "space_group": "P-1", "property": "spin–orbit splittings at the band edges", "method": {"name": "r²SCAN with spin–orbit coupling", "program": "dft", "known_error": "In our tests on 11 semiconductors with no atom heavier than tellurium, r²SCAN's split-off energies were typically 5% under the measured ones (in Carrier and Wei, arXiv:cond-mat/0403409), while its gaps are usually too narrow, and its spin splittings have had only one test against measurement (Sakano et al., arXiv:1205.3005)."}, "notes": ["The bands, and so the gap, were made self-consistent with spin–orbit coupling, with no atom moved.", "The crystal has an inversion, which with time reversal keeps every level twofold, so no band's spins are split.", "Coordinates of k are in the reciprocal axes of the conventional cell.", "The remaining notes are on the crystal's structure and ground state.", "In our tests on thirteen oxides of pentavalent V, the gap in r²SCAN was from 13% narrower than the measured one to 30% wider, and more often wider."], "structure": {"cell": {"a": 4.829, "b": 7.187, "c": 8.883, "alpha": 102.28, "beta": 90.15, "gamma": 93.1}, "sites": [["Zn", "1a", 0, 0, 0], ["Zn", "2i", 0.0208, 0.023, 0.6688], ["V", "2i", 0.1233, 0.5836, 0.7632], ["V", "2i", 0.4552, 0.7126, 0.1064], ["V", "2i", 0.4575, 0.7132, 0.471], ["O", "2i", 0.1074, 0.8222, 0.8003], ["O", "2i", 0.1687, 0.8431, 0.1407], ["O", "2i", 0.1714, 0.8452, 0.4821], ["O", "2i", 0.1936, 0.521, 0.2534], ["O", "2i", 0.3018, 0.5286, 0.9228], ["O", "2i", 0.301, 0.5264, 0.5856], ["O", "2i", 0.3459, 0.1666, 0.3936], ["O", "2i", 0.3493, 0.1651, 0.9878], ["O", "2i", 0.3722, 0.2205, 0.7013]], "relaxed_in": "r²SCAN", "starting_structure": "a calculated one from the Open Quantum Materials Database"}, "values": {"r²SCAN_gap_without_the_coupling_eV": 2.46, "r²SCAN_gap_with_the_coupling_eV": 2.46, "valence_top_at": "zone-boundary point k = (0, 0.5, 0)", "conduction_bottom_at": "near k = (0.46, 0.17, 0)", "valence_spin_splitting_meV": 0, "valence_spin_splitting_coefficient_α_eV_Å": 0, "conduction_spin_splitting_meV": 0, "conduction_spin_splitting_coefficient_α_eV_Å": 0}, "measured": ["Measured on ZnV2O6 (C2/m): band gap 2.09 eV (powder, diffuse reflectance)."], "ground_state": {"method": "r²SCAN", "program": "dft", "energy_above_hull_meV_per_atom": 9, "magnetic_order": "none"}, "notes_on_the_results": {"notes": ["Without the coupling, neither edge is a threefold level that lies clear of the other bands, so no split-off energy is given."]}, "run_times": {"this_property": ["r²SCAN+SOC single point with band energies (27 atoms, 36 k-points, with a search for the band edges over many further k-points): 32 s on 16 vCPUs (AMD EPYC)."]}}